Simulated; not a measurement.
{"formula": "Ba6Ag5Bi", "space_group": "Immm", "property": "optical response and colour of a metal", "method": {"name": "r²SCAN", "program": "dft", "known_error": "In our tests on 21 metals, its reflectance near 633 nm missed the measured one by 4 percentage points in the median, but by 19 to 28 in copper, TiN and AuAl₂, and in an earlier test by 38 in VN."}, "notes": ["The spectrum is that of independent particles, without local fields or spin–orbit coupling. The free electrons' damping isn't calculated, but taken as 0.1 eV. The transitions between bands are smeared by 0.1 eV, and their lifetimes, which would smooth peaks and dips, are left out.", "A reflectance is a flat surface's at normal incidence, and the colour is that of its mirror reflection in daylight. They and ε are means over polarisations. The film is free-standing and has that mean ε, and the sunlight is AM1.5G. The sphere is far smaller than the wavelength, and a value for a range is a mean over photon energy. The dip is the lowest clear local minimum from 390 to 750 nm, and its place is only rough.", "r²SCAN puts the filled d bands of Ag too high, so any transitions from them begin too low, in a true metal by some tenths of an eV.", "The lowest plasmon is taken as the first energy at which ε₁ rises through zero with an ε₂ under 2, or under 5 if that zero is sharp. The strongest peak of energy loss can lie far higher. Over 8 eV ε₁ often grazes zero, so the plasmon can be many eV wide, and another zero could have counted. Its energy hasn't been tested against measurement."], "structure": {"cell": {"a": 5.823, "b": 8.264, "c": 17.606}, "sites": [["Ba", "4g", 0, 0.2458, 0], ["Ba", "8l", 0, 0.2515, 0.3321], ["Ag", "2b", 0, 0.5, 0.5], ["Ag", "4i", 0, 0, 0.1676], ["Ag", "4j", 0.5, 0, 0.3296], ["Bi", "2c", 0.5, 0.5, 0]], "relaxed_in": "r²SCAN", "starting_structure": "a calculated one from the Alexandria database"}, "values": {"unscreened_plasma_energy_of_free_electrons_eV": 2.51, "least_unscreened_plasma_energy_over_polarisations_eV": 2.15, "polarisation_of_plasmon_and_onset": "along b", "lowest_plasmon_eV": 8.77, "interband_onset_eV": null, "reflectance_percent": {"450 nm": 45, "550 nm": 37, "633 nm": 42, "650 nm": 43}, "permittivity_at_633_nm": {"ε1": 0.39, "ε2": 10}, "dip_in_reflectance": {"wavelength_nm": 550, "reflectance_percent": 37}, "interband_ε2": {"0.5 eV": 36, "0.75 eV": 20, "1 eV": 13, "1.25 eV": 15, "1.5 eV": 13, "2 eV": 9.6, "3 eV": 8.6, "5 eV": 5.0}, "colour_CIELAB": {"L*": 69, "a*": 4, "b*": -7, "C*": 8}, "sunlight_absorbed_by_an_opaque_piece_percent": 53, "daylight_through_a_10_nm_film_percent": 41, "width_of_hyperbolic_range_eV": 0.0, "absorption_of_a_small_sphere_in_water_um2_per_um3": {"400 to 700 nm": 23, "700 to 1350 nm": 10}, "mean_interband_ε2_from_800_to_2500_nm": 17}, "ground_state": {"method": "r²SCAN", "program": "dft", "energy_above_hull_meV_per_atom": 70, "magnetic_order": "none"}, "notes_on_the_results": {"notes": ["The free electrons' plasma energy is 2.51 eV (2.7 along a, 2.7 along b and 2.1 along c). The plasmon is given for light polarised along b, where the crystal conducts best. That polarisation's ε₁ first rises through zero at 0.98 eV, but with an ε₂ of 11 that is too damped to count as a plasmon. The lowest zero that is sharp, or has little loss, is the plasmon at 8.77 eV.", "Up to 8 eV, the mean ε₂ of the transitions between bands has local peaks of 12 at 2.5 eV and 5.0 at 5.0 eV. For light polarised along b, the ε₂ of the transitions between bands is already over 1 at 0.3 eV, the lowest energy that is looked at, so no onset is given. A clear window, in which it stays under 1 just above the plasmon, is looked for only where the plasmon lies under 5 eV.", "At 633 nm, by axis, ε is −0.89 + 9.8i along a, 1.7 + 10i along b and 0.35 + 10i along c. Depending on the polarisation, it reflects 44% along a, 39% along b and 42% along c, a contrast of 5 points.", "Between 0.5 and 5 eV, a small sphere of it in water absorbs with its most prominent peak at 4.12 eV, where its cross-section for each volume is 85 μm² per μm³ and ε is −1.4 + 3.6i for the polarisation that absorbs most. The sphere's plasmon needs ε₁ near −3.5 and a small ε₂.", "From 0.98 eV to 1.46 eV, ε₁ is negative for one polarisation and positive for another, and that is the widest of several such stretches. But to count as hyperbolic it has to be larger in size than ε₂ in both, and no such range is 0.05 eV wide. Within that stretch it comes nearest at 1.28 eV, where ε is −5.1 + 13i along a, −1.5 + 19i along b and 5.2 + 14i along c."]}, "run_times": {"this_property": ["r²SCAN single point with independent-particle optics (12 atoms, 144 k-points, 229 bands, k·p interpolation between the k-points): 7.5 min on 4 vCPUs (AMD EPYC)."]}}